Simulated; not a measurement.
{"material": "amorphous SiO₂/largely crystalline HfO₂ with an oxide layer of 75% Y and 25% W", "family": "dipole layers between amorphous silica and largely crystalline hafnia", "design": {"dopant": "Y", "codopant": "W", "share": 25}, "added_cations_1e14_per_cm2": {"W": 1.81, "Y": 5.44}, "method": "Learned potentials made this structure. NEP89 quenched the two films, and PET-MAD relaxed them, and then, with every mass set to 25 u, melted the middle of the stack at 5000 K, held it at 3200 K for 4.5 ps, cooled it to 1400 K in 9 ps and then to 100 K, and relaxed it. r²SCAN at 500 eV (PAW, Γ point, dipole correction) then relaxed it for up to 12 steps, towards 0.12 eV/Å. Atoms tagged 0 stayed where the potentials put them, and those tagged 2 moved as one body. The undoped stacks' and crystalline oxides' values were calculated beforehand in the DFT code, with the same PAW files. A threshold shift is the vacuum step of a blank, which is the same stack with a layer of HfO₂, less this stack's.", "check_against_measurements": "This method missed its check: for six elements, differences between mean shifts were 0.32 V off, where 0.25 was allowed and predicting no change gives 0.44. That supports a large change's direction, and not its size. The other quantities are unchecked. No measured shift was compared for W. Measured with Y alone, in other stacks: −0.14 V for 0.1 nm of its oxide, and −0.22 V for 0.7 nm (Zheng et al., IEEE Transactions on Electron Devices, 2022).", "limits": "There is no silicon channel, gate metal or fixed charge, and the layer was put at the interface by hand. The potentials have no explicit long-range electrostatics. PET-MAD's energies favour large dipoles more than r²SCAN's do, so it probably exaggerates differences between layers. The slab's free faces can set its gap. The melt's height is fixed by an assumed volume for each oxide, which the added thickness mostly repeats.", "note": "This is one small glass. Its step scatters from glass to glass by 0.6 to 1.2 V, depending on the layer, so only the mean of many is a prediction. A state's shares are as the DFT code divides it among the atoms, and another division would give other shares.", "zero_of_the_shifts": "The blank only adds HfO₂ to HfO₂, which should shift nothing, yet its vacuum step lies 0.26 ± 0.05 V from that of the stack with no layer, for an unknown cause. So the zero of these shifts is unsure by about that much, and those from the blank were mostly more negative than the measured ones.", "threshold_shift_of_all_cells_V": {"mean": -0.401, "standard_error": 0.072, "cells": 128, "mean_from_the_stack_with_no_layer": -0.137}, "r2SCAN": {"vacuum_step_hafnia_less_silica_eV": -1.123, "slab_gap_eV": 3.637, "highest_filled_state_shares": {"O": 0.94, "Si": 0.0, "Hf": 0.04, "Y": 0.01, "W": 0.01}, "lowest_empty_state_shares": {"O": 0.39, "Si": 0.02, "Hf": 0.01, "Y": 0.05, "W": 0.54}, "threshold_shift_V": -0.292, "largest_force_left_eV_per_angstrom": 0.108, "dopants": {"W": {"effective_coordination_number": 4.99, "oxygen_bond_angstrom": 1.866, "share_of_its_oxygens_on_Si": 0.18, "share_of_its_oxygens_on_Hf": 0.27}, "Y": {"effective_coordination_number": 4.92, "oxygen_bond_angstrom": 2.233, "share_of_its_oxygens_on_Si": 0.35, "share_of_its_oxygens_on_Hf": 0.3}}, "Si_O_Si_bridges": 44, "oxygens_on_one_Si": 8, "O_O_bonds": 0}, "structure_from_the_learned_potentials": {"cell_angstrom": [10.5, 10.5, 30.0], "elements": "O O O O O Si Si O Si Si Si O Si Si O O O Si O Si Si O O Si Si Si O O O O O Si O O O O O O O O Si O O O Si O O O O O O O O Si O O O Si Si O Si Si Si O Si O Si O O O O O Hf O O O Hf O Hf O O O O O O O Hf O O O Hf Hf O O O O Hf O O O O O O Hf Hf O Hf O Hf O O Hf O O Hf Hf O O Hf O Hf O Hf O Hf O Hf O O Hf O Hf O O Hf O O O O O O O Hf Hf O O Y O O Y O O O Y O O Y W Y Y O O O W O O O", "tags": "10101100000011110010110100110001001100111010000101011100101101001011011021122222121211221221222121211111111222211122211221121112221212122121121111111111111111111111111", "positions_angstrom": [[2.03, 5.354, 10.421], [6.463, 9.793, 5.44], [0.587, 6.888, 11.891], [7.145, 3.904, 5.821], [7.125, 5.092, 12.672], [9.403, 0.9, 9.228], [5.062, 9.721, 6.278], [4.737, 3.018, 6.364], [2.286, 0.317, 6.358], [1.471, 7.931, 7.627], [6.609, 5.971, 8.713], [3.157, 4.156, 8.094], [1.49, 4.802, 14.093], [0.666, 5.378, 11.351], [1.392, 8.316, 9.223], [3.007, 5.433, 14.066], [5.326, 6.929, 8.339], [5.747, 4.28, 6.556], [1.589, 3.535, 15.102], [3.699, 2.698, 7.554], [1.378, 9.71, 10.086], [4.779, 6.263, 12.314], [3.79, 0.089, 5.722], [3.903, 6.715, 13.617], [8.681, 3.822, 6.389], [6.807, 9.943, 8.707], [10.4, 10.361, 9.958], [4.276, 1.022, 14.043], [4.597, 8.189, 6.168], [6.177, 4.528, 8.107], [0.676, 4.201, 8.733], [3.554, 1.559, 10.059], [8.748, 3.639, 8.009], [8.982, 10.395, 5.501], [0.993, 4.386, 12.596], [6.671, 5.937, 10.314], [1.889, 9.407, 7.069], [8.011, 6.479, 7.992], [9.651, 2.322, 9.974], [7.782, 0.676, 9.212], [2.149, 4.134, 9.365], [4.516, 2.015, 8.773], [0.182, 0.628, 15.002], [9.978, 0.842, 7.717], [9.97, 1.032, 6.101], [5.452, 10.163, 7.817], [8.366, 7.775, 5.678], [2.653, 0.209, 9.787], [2.732, 6.909, 7.374], [1.514, 9.351, 11.653], [0.962, 0.732, 5.494], [4.464, 1.478, 11.386], [8.409, 9.856, 12.009], [1.258, 8.136, 12.667], [9.45, 2.54, 5.742], [2.49, 1.681, 7.231], [6.891, 7.753, 12.236], [7.912, 9.303, 6.019], [6.961, 9.295, 11.679], [6.47, 9.2, 10.11], [9.066, 6.73, 6.733], [6.348, 6.283, 11.858], [4.341, 6.862, 7.029], [4.889, 5.607, 6.124], [5.302, 1.221, 12.775], [9.337, 5.275, 6.051], [9.742, 3.792, 9.321], [5.926, 10.198, 12.59], [0.046, 7.358, 7.063], [2.468, 2.776, 10.201], [9.776, 4.88, 10.589], [7.828, 9.237, 7.653], [9.569, 9.34, 23.02], [1.526, 9.38, 20.695], [3.967, 7.492, 18.907], [0.182, 0.59, 22.74], [6.9, 7.589, 24.111], [5.749, 2.339, 24.55], [4.309, 2.338, 23.031], [2.941, 9.331, 24.493], [9.23, 9.28, 20.933], [0.497, 5.84, 24.556], [1.42, 0.43, 18.68], [5.749, 5.843, 24.55], [5.036, 2.35, 17.026], [1.178, 4.085, 18.915], [6.901, 4.09, 24.116], [2.94, 5.834, 24.504], [6.744, 5.898, 20.702], [0.182, 4.088, 22.744], [9.566, 2.34, 23.023], [2.602, 7.592, 20.446], [2.904, 0.588, 22.545], [5.429, 4.088, 22.734], [2.94, 2.33, 24.509], [4.809, 7.434, 14.76], [9.568, 5.84, 23.019], [4.026, 2.384, 20.82], [0.497, 2.337, 24.56], [9.254, 2.396, 20.912], [9.193, 3.905, 18.789], [4.06, 9.267, 20.831], [6.484, 7.321, 18.486], [5.136, 2.565, 18.912], [0.053, 5.847, 19.169], [3.905, 4.246, 18.904], [0.036, 9.293, 19.273], [5.43, 7.586, 22.725], [4.312, 5.836, 23.03], [2.907, 7.576, 22.544], [8.188, 2.343, 24.488], [7.865, 7.594, 20.348], [1.522, 5.845, 20.697], [4.029, 5.843, 20.938], [1.649, 7.585, 24.13], [1.647, 4.085, 24.136], [8.157, 4.09, 22.531], [0.364, 5.745, 14.732], [5.263, 5.822, 19.334], [8.157, 0.594, 22.531], [6.898, 0.59, 24.114], [9.244, 5.769, 20.786], [2.8, 0.548, 20.384], [8.188, 9.34, 24.481], [2.579, 4.074, 20.442], [6.799, 2.12, 20.098], [7.987, 0.582, 20.493], [2.904, 4.077, 22.552], [0.498, 9.337, 24.557], [4.314, 9.336, 23.022], [2.743, 0.876, 16.279], [1.649, 0.586, 24.132], [4.319, 0.533, 18.979], [0.185, 7.59, 22.736], [7.894, 4.053, 20.315], [5.749, 9.34, 24.544], [8.189, 5.843, 24.483], [1.536, 2.222, 20.598], [8.159, 7.587, 22.528], [9.218, 7.644, 18.952], [6.44, 4.231, 18.844], [5.427, 0.59, 22.729], [0.07, 2.314, 19.198], [5.138, 9.156, 18.854], [7.401, 5.499, 15.312], [10.21, 5.856, 17.193], [0.04, 7.619, 15.958], [10.282, 9.556, 17.211], [0.25, 8.559, 13.837], [3.829, 9.579, 15.258], [8.416, 8.452, 15.404], [9.33, 0.591, 19.085], [1.208, 7.593, 18.886], [3.703, 2.684, 15.458], [5.304, 4.068, 14.835], [6.808, 9.444, 20.006], [9.106, 9.934, 13.997], [6.969, 4.088, 14.24], [10.039, 3.976, 16.182], [6.671, 7.496, 16.162], [6.375, 2.383, 13.134], [8.35, 3.112, 14.896], [0.217, 2.046, 17.129], [1.007, 0.332, 16.561], [2.773, 7.882, 13.298], [5.319, 9.234, 16.831], [1.867, 9.095, 16.019]]}, "structure_after_r2SCAN": {"cell_angstrom": [10.5, 10.5, 30.0], "elements": "O O O O O Si Si O Si Si Si O Si Si O O O Si O Si Si O O Si Si Si O O O O O Si O O O O O O O O Si O O O Si O O O O O O O O Si O O O Si Si O Si Si Si O Si O Si O O O O O Hf O O O Hf O Hf O O O O O O O Hf O O O Hf Hf O O O O Hf O O O O O O Hf Hf O Hf O Hf O O Hf O O Hf Hf O O Hf O Hf O Hf O Hf O Hf O O Hf O Hf O O Hf O O O O O O O Hf Hf O O Y O O Y O O O Y O O Y W Y Y O O O W O O O", "tags": "10101100000011110010110100110001001100111010000101011100101101001011011021122222121211221221222121211111111222211122211221121112221212122121121111111111111111111111111", "positions_angstrom": [[1.995, 5.32, 10.446], [6.463, 9.793, 5.44], [0.463, 6.84, 11.834], [7.145, 3.904, 5.821], [6.879, 4.909, 12.625], [9.391, 0.883, 9.227], [5.062, 9.721, 6.278], [4.737, 3.018, 6.364], [2.286, 0.317, 6.358], [1.471, 7.931, 7.627], [6.609, 5.971, 8.713], [3.157, 4.156, 8.094], [1.415, 4.637, 13.996], [0.579, 5.34, 11.301], [1.375, 8.293, 9.222], [2.916, 5.258, 13.869], [5.326, 6.929, 8.339], [5.747, 4.28, 6.556], [1.488, 3.314, 14.93], [3.699, 2.698, 7.554], [1.328, 9.672, 10.102], [4.654, 6.264, 12.192], [3.79, 0.089, 5.722], [3.756, 6.596, 13.511], [8.681, 3.822, 6.389], [6.807, 9.943, 8.707], [10.351, 10.313, 9.949], [4.089, 0.707, 13.952], [4.597, 8.189, 6.168], [6.177, 4.528, 8.107], [0.676, 4.201, 8.733], [3.516, 1.512, 10.026], [8.748, 3.639, 8.009], [8.982, 10.395, 5.501], [0.817, 4.3, 12.521], [6.65, 5.88, 10.301], [1.889, 9.407, 7.069], [8.011, 6.479, 7.992], [9.664, 2.304, 9.962], [7.765, 0.678, 9.219], [2.146, 4.122, 9.368], [4.516, 2.015, 8.773], [-0.066, 0.435, 14.881], [9.978, 0.842, 7.717], [9.97, 1.032, 6.101], [5.452, 10.163, 7.817], [8.366, 7.775, 5.678], [2.587, 0.177, 9.772], [2.732, 6.909, 7.374], [1.427, 9.294, 11.672], [0.962, 0.732, 5.494], [4.402, 1.344, 11.349], [8.349, 9.738, 11.975], [1.09, 8.07, 12.661], [9.45, 2.54, 5.742], [2.49, 1.681, 7.231], [6.859, 7.623, 12.21], [7.912, 9.303, 6.019], [6.916, 9.157, 11.632], [6.464, 9.122, 10.058], [9.066, 6.73, 6.733], [6.246, 6.184, 11.828], [4.341, 6.862, 7.029], [4.889, 5.607, 6.124], [5.169, 0.99, 12.747], [9.337, 5.275, 6.051], [9.736, 3.771, 9.302], [5.843, 10.009, 12.53], [0.046, 7.358, 7.063], [2.462, 2.753, 10.184], [9.696, 4.886, 10.519], [7.828, 9.237, 7.653], [8.814, 8.995, 22.86], [0.806, 9.03, 20.512], [3.299, 7.158, 18.755], [-0.573, 0.245, 22.58], [6.145, 7.244, 23.951], [4.994, 1.995, 24.39], [3.554, 1.993, 22.87], [2.186, 8.986, 24.332], [8.543, 8.949, 20.751], [-0.258, 5.495, 24.396], [0.85, 0.108, 18.544], [4.994, 5.498, 24.39], [4.711, 1.902, 16.946], [0.53, 3.788, 18.665], [6.146, 3.746, 23.956], [2.185, 5.49, 24.344], [6.017, 5.562, 20.603], [-0.573, 3.743, 22.583], [8.811, 1.995, 22.863], [1.889, 7.259, 20.255], [2.149, 0.243, 22.385], [4.674, 3.743, 22.574], [2.186, 1.985, 24.349], [4.62, 7.256, 14.703], [8.813, 5.495, 22.859], [3.308, 2.044, 20.677], [-0.258, 1.992, 24.4], [8.549, 2.036, 20.763], [8.554, 3.638, 18.744], [3.331, 8.924, 20.682], [5.844, 6.986, 18.444], [4.511, 2.2, 18.801], [-0.669, 5.512, 18.986], [3.251, 3.864, 18.716], [-0.638, 8.981, 19.065], [4.676, 7.241, 22.565], [3.557, 5.491, 22.87], [2.152, 7.231, 22.384], [7.433, 1.999, 24.328], [7.18, 7.247, 20.189], [0.793, 5.517, 20.49], [3.293, 5.477, 20.762], [0.894, 7.24, 23.969], [0.892, 3.74, 23.976], [7.402, 3.745, 22.371], [0.369, 5.576, 14.757], [4.582, 5.478, 19.2], [7.402, 0.249, 22.371], [6.143, 0.246, 23.953], [8.516, 5.496, 20.625], [2.118, 0.221, 20.238], [7.433, 8.996, 24.321], [1.894, 3.75, 20.246], [6.118, 1.779, 19.999], [7.339, 0.245, 20.328], [2.15, 3.733, 22.392], [-0.257, 8.993, 24.397], [3.559, 8.991, 22.862], [2.37, 0.659, 16.168], [0.894, 0.241, 23.971], [3.659, 0.198, 18.865], [-0.57, 7.246, 22.575], [7.19, 3.73, 20.202], [4.994, 8.995, 24.383], [7.434, 5.499, 24.323], [0.826, 1.926, 20.421], [7.404, 7.243, 22.368], [8.522, 7.351, 18.738], [5.78, 3.902, 18.736], [4.672, 0.245, 22.568], [-0.624, 2.031, 19.039], [4.486, 8.826, 18.754], [7.04, 5.342, 15.234], [9.563, 5.548, 17.0], [-0.281, 7.35, 15.942], [9.8, 9.334, 16.988], [0.049, 8.402, 13.825], [3.491, 9.323, 15.203], [8.109, 8.141, 15.301], [8.689, 0.274, 18.893], [0.529, 7.27, 18.635], [3.511, 2.364, 15.322], [5.07, 3.798, 14.83], [6.121, 9.13, 19.905], [8.839, 9.709, 14.021], [6.728, 3.9, 14.201], [9.936, 3.712, 15.994], [6.392, 7.278, 16.171], [6.202, 2.162, 13.158], [8.17, 3.003, 14.832], [-0.253, 1.76, 17.017], [0.656, 0.081, 16.484], [2.596, 7.77, 13.31], [4.903, 8.971, 16.801], [1.551, 8.851, 16.079]]}, "run_times": ["melt and quench of 2 cells with the learned potential PET-MAD, 64 runs (167 atoms): 2,083 to 6,681 s each on 4 vCPUs (AMD EPYC, Intel Xeon).", "r²SCAN relaxation, 128 runs (167 atoms): 107 to 625 s each on 16 vCPUs (AMD EPYC, Intel Xeon).", "HSE06 single point, 4 runs (167 atoms): 434 to 575 s each on 16 vCPUs (AMD EPYC)."]}